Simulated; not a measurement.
{"formula": "Rb2TeSe4", "space_group": "C2/m", "property": "dielectric response", "method": {"name": "r²SCAN perturbation theory for the field, and r²SCAN+rVV10 finite displacements for the vibrations, at 0 K", "program": "dft", "known_error": "In our tests against measurements, in r²SCAN, electronic permittivities of main-group and closed-shell compounds were typically 4% too high (65 crystals), and static ones under 20 were 4% off (85, mostly measured at room temperature)."}, "notes": ["In our tests on crystals that have gaps under 1.5 eV and no Pb or Bi, the electronic permittivity was up to 40% off.", "The indices and the reflectance, at normal incidence, hold well below the gap and above the vibrations, and the polarisability is by Clausius and Mossotti's relation. A single permittivity is a mean over directions, and the single index and the reflectance follow from the mean electronic permittivity. The principal indices are listed lowest first, and the birefringence is their spread.", "Tensors have x along a and y in the plane of a and b, and a Born tensor is that of the atom at its site's listed position, with a row for each direction of the field.", "The listed frequencies are harmonic, at Γ and transverse, with each degenerate set given once. Stability away from Γ wasn't calculated.", "The values leave out spin–orbit coupling.", "The remaining notes are on the crystal's structure and ground state.", "Without spin–orbit coupling, a narrow gap in r²SCAN+rVV10 of a compound of Sb, Te, Hg or Tl can be too wide as well as too narrow."], "caution": "Some of these results are doubtful; see the notes after them.", "values": {"static_permittivity": 14.3, "electronic_permittivity": 7.13, "ionic_permittivity": 7.19, "refractive_index": 2.67, "principal_refractive_indices": [2.436, 2.544, 2.997], "birefringence": 0.561, "reflectance_below_the_gap": 0.207, "electronic_polarisability_Å3_per_formula_unit": 35.7, "static_permittivity_tensor": [[12.6, 0, -6.7], [0, 12.8, 0], [-6.7, 0, 17.5]], "electronic_permittivity_tensor": [[6.31, 0, -1.0], [0, 6.47, 0], [-1.0, 0, 8.6]], "born_charges_e": [{"site": "Rb", "mean": 1.35, "tensor": [[1.35, 0, -0.04], [0, 1.47, 0], [-0.09, 0, 1.23]]}, {"site": "Te", "mean": 2.82, "tensor": [[2.68, 0, -2.19], [0, 3.62, 0], [-3.94, 0, 2.15]]}, {"site": "Se", "mean": -1.38, "tensor": [[-1.35, -0.76, 0.57], [-0.71, -1.64, 0.19], [1.03, 0.94, -1.15]]}], "infrared_active_frequencies_cm-1": [64, 66, 75, 97, 108, 113, 127, 148, 256], "permittivity_that_each_adds": [0.47, 0.43, 0.45, 3.43, 1.15, 0.77, 0.49, 0.0, 0.0], "other_optical_frequencies_cm-1": [41, 64, 69, 69, 101, 121, 127, 147, 250], "highest_polar_longitudinal_frequency_cm-1": 256}, "structure": {"cell": {"a": 10.995, "b": 8.561, "c": 5.283, "beta": 116.24}, "sites": [["Rb", "4i", 0.3235, 0, 0.6662], ["Te", "2a", 0, 0, 0], ["Se", "8j", 0.0849, 0.2373, 0.7381]], "relaxed_in": "r²SCAN+rVV10", "starting_structure": "a calculated one from the Materials Project"}, "ground_state": {"method": "r²SCAN+rVV10", "program": "dft", "energy_above_hull_meV_per_atom": 0, "magnetic_order": "none"}, "notes_on_the_results": {"notes": ["The least direct gap is only 1.30 eV in r²SCAN+rVV10, whose gaps are usually too narrow, so the electronic permittivity and the figures that grow with it may be too large. In our tests r²SCAN's ε∞ was 7% above measurement in GaAs, but 29% in Cu₂O, whose band edge has d states.", "Of the 7.19 that the ions add to the mean permittivity, 3.43 comes from the vibration at 97 cm⁻¹ (kinetic energy 57% Te and 40% Se), 1.15 from that at 108 cm⁻¹ (56% Se, 22% Te and 22% Rb) and 0.77 from that at 113 cm⁻¹ (52% Se, 35% Rb and 14% Te). The lowest vibration that adds 0.1 or more is at 64 cm⁻¹ (44% Rb, 34% Se and 22% Te), and adds 0.47. The polar vibrations' mean frequency, weighted by what each adds and taken over inverse squares, is 92 cm⁻¹.", "The lowest optical vibration's kinetic energy is 70% Se and 30% Rb, and the highest one's 100% Se.", "The structure's symmetry forbids piezoelectricity."]}, "run_times": {"this_property": ["r²SCAN+rVV10 finite-difference Γ-point phonons with their ground state (7 atoms, 96 k-points): 38 s on 16 vCPUs (AMD EPYC).", "r²SCAN DFPT permittivity and Born charges with their ground state (7 atoms, 96 k-points, further k-points of its own for the field's response): 92 s on 4 vCPUs (AMD EPYC 9R45).", "Together these used 16 vCPU-minutes."]}}